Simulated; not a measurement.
{"formula": "CsErZnSe3", "space_group": "Cmcm", "property": "point defect", "of": {"defect": "F on Se's site", "site": ["Se", "8f", 0, 0.3817, 0.5564]}, "method": {"name": "HSE06 supercell at one k-point, with the atoms held where r²SCAN+rVV10 left them after a search in PBEsol, and corrected for its size", "program": "VASP 6.6.1, with our DFT code for the band gap and the permittivities, and pydefect 0.10.1 for the correction"}, "notes": ["Charges from +1 to −1 were calculated, in a supercell of 48 atoms whose images lie 10.0 Å apart. There, at one mean-value k-point, away from Γ, VASP relaxed 13 defect structures with PBEsol, and then, with r²SCAN+rVV10, the best at each charge that the defect held. A relaxation stops, often at its first step in the second functional, once it is predicted to gain under 4 meV more in the first or 8 meV in the second, and that gain is counted. One that runs out of steps may have up to 50 meV left. The size correction (after Kumagai and Oba) uses a static permittivity of 6.7 to 12.3 by axis. Of two sites it is on the one that is lowest at a charge of +1, by 0.57 eV in PBEsol. Its other charges were started only there, and on another site its levels may differ.", "Only the nearest neighbours are listed, so longer bonds may be left out.", "The remaining notes are on the crystal's structure and ground state.", "Er is calculated as trivalent, with its 4f electrons held in the core, so their moment and levels are left out. Its PAW file is pslibrary's, regenerated with an added f projector that was set by agreement with VASP.", "The gap in r²SCAN+rVV10 is usually too narrow, but the 4f levels that are left out, above all Pr's and Tb's, can really lie inside a wide gap, and make the real one narrower still."], "caution": "Some of these results are doubtful; see the notes after them.", "values": {"host_band_gap_eV": 3.05, "stable_charges": [1, -1], "transition_levels": [{"charges": "+1/-1", "above_valence_band_eV": 2.24, "below_conduction_band_eV": 0.81}]}, "structure": {"cell": {"a": 4.092, "b": 15.799, "c": 10.8}, "sites": [["Cs", "4c", 0, 0.2587, 0.25], ["Er", "4a", 0, 0, 0], ["Zn", "4c", 0, 0.5407, 0.25], ["Se", "4c", 0, 0.946, 0.25], ["Se", "8f", 0, 0.3817, 0.5564]], "relaxed_in": "r²SCAN+rVV10", "starting_structure": "a measured one from the Crystallography Open Database"}, "ground_state": {"method": "r²SCAN+rVV10", "program": "our DFT code", "energy_above_hull_meV_per_atom": 0, "magnetic_order_without_4f_moments": "none"}, "notes_on_the_results": {"notes": ["VASP then ran HSE06 on three of the defect's structures and on the perfect cell, with the atoms held. Those are the states that were stable in r²SCAN or might become so, and the hybrid hasn't tested any other charge. The valence-band top is the perfect cell's highest level, moved by r²SCAN's step from its k-point to the true top, and the gap of 3.0 eV is HSE06's by our DFT code. The 4f electrons of Er are held in the core, so any band edge, level or trapping that they would bring is left out.", "As the Fermi level rises through the gap, the defect's charge goes from +1 to −1. (+1/−1) lies 2.24 eV above the valence-band top and 0.81 eV below the conduction-band bottom. It takes more than one electron at once (negative U), and there the charge 0 lies 0.16 eV higher.", "Counting from the valence-band top, the study from r²SCAN+rVV10's energies, in the same gap, has (+1/−1) at 2.08 eV.", "At a charge of +1, it has 2 Er at 2.25 Å and 1 Zn at 2.71 Å, where Se had 1 Zn at 2.42 Å and 2 Er at 2.84 Å, and lies 1.0 Å off the site. At a charge of −1, it has 2 Er at 2.24 Å, 2 Zn at 2.95 to 3.09 Å and 1 Cs at 3.16 Å, where Se had 1 Zn at 2.42 Å and 2 Er at 2.84 Å, and lies 1.3 Å off the site.", "HSE06 often makes so wide a gap too narrow, by a few tenths of an eV or, in the widest, by over 2 eV, so levels may lie further from one edge or both than is given, and one just inside the true gap may be missed."], "on_the_method": {"known_error": "Twenty donors' levels were 0.13 eV from measured ones on average, but the eight deeper than 0.1 eV were 0.3 off and the worst 1.2."}}, "run_times": {"this_property": ["Our DFT code, r²SCAN single point, 2 runs (12 atoms): 16 s (48 k-points) and 25 s (120 k-points) on 4 vCPUs (Intel Xeon).", "Our DFT code, r²SCAN single point with band energies (12 atoms, 48 k-points, bands at 49 k-points): 9 s on 16 vCPUs (AMD EPYC).", "Our DFT code, r²SCAN single point with band energies (12 atoms, 48 k-points, bands at 8 k-points): 17 s on 4 vCPUs (Intel Xeon).", "Our DFT code, HSE06 single point with band energies (12 atoms, 48 k-points, bands at 1 k-point): 5.4 min on 16 vCPUs (Intel Xeon).", "Our DFT code, r²SCAN single point with band energies (12 atoms, 81 k-points, bands at 4 k-points): 59 s on 4 vCPUs (Intel Xeon).", "Our DFT code, r²SCAN DFPT Γ-point phonons, permittivity and Born charges with their ground state (12 atoms, 81 k-points, 768-point k-mesh for the field's response in a reduced basis): 32 min on 16 vCPUs (Intel Xeon).", "pydefect, finite-size charge corrections, 13 runs: 2 to 3 s each on 4 vCPUs (AMD EPYC), summing to 28 s.", "Its runs, timed or not, include those on the perfect crystal, and the semilocal search for the defect's structures."]}}